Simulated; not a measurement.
{"fragment": "Cl", "formula": "Cl", "covered_by": "Cl*, 12 in the cell, or 8.9 a nm²", "face": "Mo₃Si(110)", "about": "Part of a network of reactions for the thermal atomic layer deposition of Mo3Si on itself. The slab was cut from the crystal at rev-vdW-DF2's lattice (a = 4.891 Å), and is 6.7 Å thick, with its lowest 44% of atoms held and Si outermost. In rev-vdW-DF2 it had the lowest surface energy of 15 endings of 5 low-index faces that aren't polar, each in its smallest cell, at chemical potentials midway between those of the film's equilibria with its two neighbouring solids. In rev-vdW-DF2's tests of this slab with Cl, CO and an adatom, a finer k-mesh than the energies' moved an energy of adsorption by up to 0.008 eV (0.5%), a wider cell (where the site was the same) by 0.005 eV (0.3%), and more held layers by 0.05 eV (3.1%), where the percentages are of those energies' mean size.", "method": "Plane-wave PAW DFT in our DFT code. rev-vdW-DF2 made the structures and vibrations, from starts that learned potentials proposed, and r²SCAN+rVV10, optB88-vdW and RPBE are single points on those structures. optB88-vdW is close kin to rev-vdW-DF2, so their agreement shows little. RPBE has no dispersion, so it binds large fragments too weakly, to the slab and to each other. A star marks what is adsorbed. Energies are electronic, with no zero-point energy unless they say so. PET-MAD ran with D3 dispersion. The slab is Mo48Si24, with its lowest 32 atoms held, in a cell of 1.35 nm² by 22.5 Å, with a dipole correction. Its k-mesh is 2×2 shifted for structures and 3×3 shifted for energies, which are extrapolated from a Gaussian smearing of 0.2 eV. Each energy had a search for lower electronic states. rev-vdW-DF2's also tested for a magnet, and the other methods have spin only where it found one. In a bond or a structure the slab's atoms are marked (s) and the layer's (l), and z is from the slab's highest atom under the layer alone. Atoms count as bonded within 1.22 times the sum of their covalent radii plus 0.1 Å, and hollows of different stacking aren't told apart. Wavenumbers are with the slab held still, so by the reduced mass the stretch of a bond to one of its atoms is too low, by up to about half where that atom is much the lighter. The layer is held still too, so the stretch of a heavy atom's bond to one of its light atoms can be several times too low. The layer's copies are spectators, and whatever the equation names is added to them. Every structure has that same count, which stay whole on the slab but are arranged anew, and its energy is taken against the layer alone, as its own search arranged it, which needn't be the lowest way. What is added can squeeze the spectators into the rest of a small cell, which can cost more than on a wide face at this coverage. Only a metal atom that is added, bare or in a complex, may bond to spectators, and not if one of its ligands is their like. Any other bond to one counts as another species, and so as another step. Whether such a layer would form, or last at a process's temperature, isn't tested here.", "the_layer_alone_in_rev-vdW-DF2": {"copies_by_their_bonds": {"Cl to 1 Mo": 4, "Cl to 1 Si": 4, "Cl to 1 Mo and 1 Si": 4}}, "known_errors": ["Against 9 binding energies of H, O and small molecules on Ru, Rh and Ir, derived from measurements, the mean absolute error was 0.33 eV (29% of the mean size) in rev-vdW-DF2, 0.49 (43%) in r²SCAN+rVV10, 0.33 (29%) in optB88-vdW and 0.29 (25%) in RPBE. In rev-vdW-DF2, all of them were too strong. RPBE's error is mostly that of NH₃ and two alkanes, which it binds too weakly or not at all. In rev-vdW-DF2, 7 differences between them of over 0.2 eV (0.61 on average) were 25% off, and 100% had the right sign. So rev-vdW-DF2 missed our pass mark (0.2 eV and 25%, with differences under 50% off and 85% right in sign). Trends between faces are barely tested. No measured case had a halogen, a precursor or a large ligand, or was on Mo or a compound.", "That check is of clean faces. Among spectators only two values were checked, water's binding among O on Ru and CO's barrier to burning among O on Rh (with 0.44 of a layer, against the measured 0.5), and the mean absolute error was 0.18 eV (20% of the mean size) in rev-vdW-DF2, 0.33 (37%) in r²SCAN+rVV10, 0.18 (21%) in optB88-vdW and 0.27 (30%) in RPBE. These are too few for a pass.", "A lower arrangement may exist. A fragment that is no step's reactant has seldom had such a start.", "Of 161 random states and tops on covered faces, a search twice as long from another seed found one lower by over 0.1 eV for 29 (18%), by 1.12 eV at most, and only a higher one for 25. It found one for 1 of the 2 that had none.", "In 14 random cases with no spin in the narrower cells, VASP's r²SCAN+rVV10 gave the saddles' heights over their two ends within 0.008 eV of this program's on average (1.0% of their mean size), and 0.04 eV at worst."], "search": "The learned potential PET-MAD relaxed 60 starts, and then 32 changes to the lowest. Some were set aside, as it bonded to a spectator (2 starts). Another learned potential relaxed the lowest again. DFT relaxed 5 of the proposed structures.", "reaction": "Cl(g) → Cl*", "its_energy_eV": {"covered": {"rev-vdW-DF2": -2.15, "r²SCAN+rVV10": -2.18, "optB88-vdW": -2.03, "RPBE": -1.27, "range": "0.91 eV, 48% of their mean size (0.15 eV without RPBE)", "signs": "agree"}, "clean": {"rev-vdW-DF2": -3.34, "r²SCAN+rVV10": -3.35, "optB88-vdW": -3.31, "RPBE": -2.87}}, "rise_from_the_clean_face_eV": {"rev-vdW-DF2": 1.19, "r²SCAN+rVV10": 1.17, "optB88-vdW": 1.29, "RPBE": 1.6, "range": "0.43 eV, 33% of their mean size (0.12 eV without RPBE)", "signs": "agree"}, "in_rev-vdW-DF2": {"bonded": "Cl to 1 Mo", "bonded_on_the_clean_face": "Cl to 1 Mo and 1 Si", "bonds_to_the_slab_Å": {"Cl1–Mo(s)": [2.33]}, "bader_charge_e": -0.48, "work_function_eV": {"the_layer_alone": 5.84, "with_it": 5.7}, "wavenumbers_cm-1": "120 182 301", "to_the_nearest_spectators_Å": ["Cl1–Cl(l) 3.10", "Cl1–Cl(l) 3.14", "Cl1–Cl(l) 3.23"], "structure_Å": "Cl1 0.00 0.00 1.64; Mo(s) -0.14 0.00 -0.68; Cl(l) -2.13 2.22 2.04; Cl(l) 2.90 -1.19 1.92; Cl(l) -2.99 -1.20 1.50"}, "run_times": ["a search for a fragment's layers with the learned potential PET-MAD (92 atoms): 3,029 s on 16 vCPUs (AMD EPYC).", "anneals by molecular dynamics, and relaxations with a learned potential, and not DFT (84 atoms): 100 s on one shared H100.", "relaxations with a learned potential, and not DFT, 2 runs (84 to 85 atoms): 1 to 2 s each on one shared H100.", "rev-vdW-DF2 relaxation of a slab in our DFT code, 10 runs (84 to 85 atoms): 75 to 356 s each on 16 vCPUs (AMD EPYC).", "rev-vdW-DF2 single point on a slab in our DFT code, with a search for lower electronic states, 4 runs (84 to 85 atoms): 25 to 555 s each on 16 vCPUs (AMD EPYC, Intel Xeon).", "a search for a fragment's poses with the learned potential PET-MAD (73 atoms): 57 s on 16 vCPUs (AMD EPYC).", "a search for a fragment's poses among spectators with the learned potential PET-MAD (85 atoms): 456 s on 16 vCPUs (Intel Xeon).", "r²SCAN+rVV10 single point on a slab in our DFT code, with a search for lower electronic states, 2 runs (84 to 85 atoms): 113 to 142 s each on 16 vCPUs (AMD EPYC).", "optB88-vdW single point on a slab in our DFT code, with a search for lower electronic states, 2 runs (84 to 85 atoms): 40 to 48 s each on 16 vCPUs (AMD EPYC).", "RPBE single point on a slab in our DFT code, with a search for lower electronic states, 2 runs (84 to 85 atoms): 36 to 41 s each on 16 vCPUs (AMD EPYC).", "rev-vdW-DF2 force constants of an adsorbate by finite differences in our DFT code (85 atoms): 170 s on 16 vCPUs (Intel Xeon)."]}